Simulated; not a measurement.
{"formula": "AgMnOS", "space_group": "P4/nmm", "property": "plasma frequency and Fermi velocity", "method": {"name": "r²SCAN", "program": "The DFT code and BoltzTraP2 26.3.1", "known_error": "In our tests on 28 metals, its plasma frequencies missed the measured ones by 13% in the median and were mostly too high, most of all in the magnets Fe and FeSn, at 1.7 and 2.6 times the measured."}, "notes": ["BoltzTraP2 interpolated the bands from 3672 irreducible k-points. The sums over the Fermi surface are at 300 K, without spin–orbit coupling. The plasma frequency is Drude's, unscreened. All electrons are taken to have one mean free path λ, which isn't calculated. Correlations that make electrons heavier are left out.", "These are the figures of the magnetic order that is given, and can change much with that order.", "The remaining notes are on the crystal's structure and ground state.", "Without a U, r²SCAN can turn an insulating sulfide or selenide with moments into a metal, as r²SCAN did GaV₄S₈ in our tests, though most such metals had no gap in HSE06 either.", "r²SCAN can give a metal moments that are too large, or that the real one lacks, and can choose the wrong order."], "caution": "Some of these results are doubtful; see the notes after them.", "values": {"plasma_frequency_eV": 3.0, "rms_fermi_velocity_1e5_m_per_s": 4.53, "resistivity_times_mean_free_path_1e-16_ohm_m2": 27.7, "lowest_plasma_frequency_eV": 0.06, "highest_plasma_frequency_eV": 3.67, "resistivity_times_mean_free_path_along_best_axis_1e-16_ohm_m2": 18.5, "resistivity_times_mean_free_path_along_worst_axis_1e-16_ohm_m2": null}, "structure": {"origin_choice": 2, "cell": {"a": 3.721, "c": 9.369}, "sites": [["Ag", "2c", 0.25, 0.25, 0.3543], ["Mn", "2c", 0.25, 0.25, 0.9216], ["O", "2a", 0.75, 0.25, 0], ["S", "2c", 0.25, 0.25, 0.6671]], "relaxed_in": "r²SCAN", "starting_structure": "a calculated one from the Open Quantum Materials Database"}, "ground_state": {"method": "r²SCAN", "program": "dft", "energy_above_hull_meV_per_atom": 88, "magnetic_order": "antiferromagnetic"}, "notes_on_the_results": {"notes": ["The plasma frequency is 3.67 eV in the ab plane and 0.06 along c, with a root mean square of 3.00. On their own k-mesh, these sums have 0.27 states per eV and atom at the Fermi level.", "The resistivity times λ is 18.5 × 10⁻¹⁶ Ω m² in the ab plane and 53000 along c, with a harmonic mean of 27.7. A product of over 999 isn't given as a value, since it is only rough, and the k-mesh's noise can make it far too low.", "A plasma frequency under 0.2 eV may be mostly the k-mesh's noise."]}, "run_times": {"this_property": ["r²SCAN single point with band energies, 23 runs (16 atoms, 392 k-points, spin-polarised): from 11 s (bands at 45 k-points) to 1.9 min (bands at 408 k-points) on 16 vCPUs, summing to 21 min.", "BoltzTraP2, band interpolation and Boltzmann transport, 5 runs (16 atoms, 12 bands): from 7 s (100 irreducible k-points) to 21 s (1,368 irreducible k-points) on 4 vCPUs (AMD EPYC), summing to 59 s.", "BoltzTraP2, band interpolation and Boltzmann transport (16 atoms, 12 bands, 3,672 irreducible k-points): 1.8 min on 32 vCPUs (AMD EPYC).", "Together these used 6.5 vCPU-hours."]}}